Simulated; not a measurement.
{"formula": "ScPd5As", "space_group": "P4/mmm", "property": "electron–phonon coupling and superconductivity", "method": {"name": "Harmonic phonons and their coupling to the electrons by linear response in r²SCAN, without spin–orbit coupling, and then the isotropic Eliashberg equations, with an assumed μ* of 0.13, the conventional value (arXiv:cond-mat/9604124), which we take at the phonons' root mean square energy", "program": "dft", "known_error": "In our tests on 39 superconductors it gave 0.3 to 5.5 times the measured transition temperature, and typically 1.3 times, on 20 its λ was typically 1.5 times the value inferred from experiment, and a few metals that hardly superconduct, or don't, got transitions of up to 12 K."}, "notes": ["The mesh of phonons stands for a supercell 12 Å wide. The electrons' smearing of 0.4 eV, with which the phonons were calculated, can hide a weak charge-density wave. For the sums over the Fermi surface, the phonons and their coupling were interpolated onto a much denser mesh.", "A transition temperature of zero means that none was found down to 0.1 K."], "caution": "Some of these results are doubtful; see the notes after them.", "structure": {"cell": {"a": 4.007, "c": 6.984}, "sites": [["Sc", "1a", 0, 0, 0], ["Pd", "1c", 0.5, 0.5, 0], ["Pd", "4i", 0, 0.5, 0.2839], ["As", "1d", 0.5, 0.5, 0.5]], "relaxed_in": "r²SCAN", "starting_structure": "a calculated one from the Alexandria database"}, "values": {"electron_phonon_coupling_lambda": 0.17, "lambda_by_the_element_that_moves": {"Sc": 0.01, "Pd": 0.13, "As": 0.02}, "three_lowest_branches_share_of_lambda_percent": 34, "most_strongly_coupled_share_of_the_zone_that_gives_half_of_lambda_percent": 34, "superconducting_temperature_K": 0.0, "superconducting_temperature_at_other_mu_star_K": {"0.10": 0, "0.16": 0}, "superconducting_temperature_anisotropic_K": 0.0, "sommerfeld_coefficient_with_phonon_enhancement_mJ_per_K2_per_mol_of_formula_units": 4.4, "states_of_both_spins_at_fermi_level_per_eV_per_atom": 0.23, "plasma_energy_eV": 3.1, "root_mean_square_fermi_speed_1e6_m_per_s": 0.51, "coupling_weighted_logarithmic_mean_phonon_energy_meV": 14, "coupling_weighted_root_mean_square_phonon_energy_meV": 17, "lambda_times_mean_square_phonon_energy_meV2": 50, "phonon_energy_below_which_half_of_lambda_lies_meV": 15, "highest_phonon_energy_meV": 32}, "ground_state": {"method": "r²SCAN", "program": "dft", "energy_above_hull_meV_per_atom": 0, "magnetic_order": "none"}, "notes_on_the_results": {"notes": ["With an eighth of the points on the mesh for the Fermi surface, λ comes out within 1%. The full mesh's density of states is within 3% of the converged one. The phonons' own mesh wasn't refined. At q = (0.5, 0, 0), q = (0.5, 0, 0.5), q = (0.5, 0.5, 0) and q = (0.5, 0.5, 0.5) in the reciprocal axes of the cell that is given, where a distortion would double the primitive cell, the phonons are merely interpolated, so an instability there could be missed."]}, "run_times": {"this_property": ["r²SCAN single point, 2 runs (7 atoms): 7 s (72 k-points) and 12 s (720 k-points) on 4 vCPUs (Intel Xeon).", "r²SCAN relaxation (7 atoms, 384 k-points, 3 steps): 14 s on 4 vCPUs (Intel Xeon).", "r²SCAN DFPT electron–phonon coupling with its ground state, Boltzmann resistivity and Eliashberg equations (7 atoms, 486 k-points, 18-point q-mesh, 9,216-point fine k- and q-mesh): 5.7 min on 60 vCPUs (Intel Xeon).", "Together these used 5.8 vCPU-hours."]}}